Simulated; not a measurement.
{"property": "adsorption energy", "adsorbate": "SiMe3(OH)", "adsorbate_name": "hydroxytrimethylsilane", "adsorbate_formula": "C3H10OSi", "surface": "bare monoclinic ZrO₂(-111)", "series": ["Adsorption of trimethylsilyl compounds, Me3SiX, on bare monoclinic ZrO₂(-111), changing the group X", "Adsorption of SiMe3(OH) on bare oxides, changing the oxide"], "definition": "The energy of the slab with one adsorbate, less those of the relaxed clean slab and the free adsorbate, so that a negative one means binding. It has no zero-point, thermal or spin–orbit term.", "method": "Plane-wave PAW DFT, with a dipole correction and Gaussian smearing of 0.01 eV, extrapolated to none. r²SCAN+rVV10 relaxed the slabs at a cutoff of 570 eV with the Γ point. rev-vdW-DF2, RPBE-D3, HSE06-D3 and ωB97M-V are self-consistent single points on those structures, at 510 eV (570 for ωB97M-V). D3 is the dftd3 library's, with zero damping for RPBE and Becke–Johnson damping for HSE06. The free adsorbate is in a box, at Γ, relaxed from a conformer that the learned potential OrbMol chose. The DFT code's cutoffs are the middle of a smooth edge, and its single points have its search for lower electronic states. The slab's runs have no spin, and that with the adsorbate was tested for a magnetic state.", "slab": "The slab was cut from the bulk crystal, with 3 trilayers, of which the lowest is held. Its back is bare and relaxed. Its cell has 72 O and 36 Zr, and one adsorbate on one side, which is 0.75 per nm².", "search": "The learned potential PET-MAD with D3 and another learned potential proposed poses from 240 starts and 48 further moves. DFT took a few steps in 16 trials, and went on to relax 9. The search was for the whole molecule, and didn't look for its reactions, whose products may lie much lower. Whichever whole structure was lowest was relaxed further, with a tolerance of 0.005 eV/Å, and 1 that then reacted was dropped, with any similar ones. Starts were put in contact, so a barrier may lie between the gas and a structure here.", "known_errors": "Against 25 measured energies of small molecules on bare MgO, TiO₂ and ZnO, r²SCAN+rVV10 passed our check. It missed them by 0.12 eV on average (20% of their mean), always binding too strongly, and changes between like cases by 0.08 eV (23%). The other methods' errors in the energies were 9% in rev-vdW-DF2, 17% in RPBE-D3, 24% in HSE06-D3 and 19% in ωB97M-V. None of those adsorbates had Si, so this case counts as unchecked. In 76 adsorptions of molecules on silicon and, less often, its oxide and nitride, mostly weak ones, the mean differences from our values corrected to CCSD(T) were 8% (0.05 eV) for r²SCAN+rVV10, 10% for rev-vdW-DF2, 12% for ωB97M-V, 15% for RPBE-D3 and 17% for HSE06-D3. In 70 random cases, two searches that were at least as thorough as this one differed by over 0.05 eV in five (by up to 1.2 eV, or about 50%), and in a sixth only one of them found a minimum with the molecule whole. So a lower structure is missed in a few per cent or more. In 25 cases, 1.3 to 2 times the area moved the energy by 0.02 eV on average (1%), and 0.19 at most. In 27 cases on nine crystalline faces, a slab half as thick again moved it by 0.01 eV on average (1%) and 0.08 at most, but on rutile TiO₂(110) the thickness moved it by up to 0.3 eV (12%).", "adsorption_energy_eV": {"r²SCAN+rVV10": -1.54, "rev-vdW-DF2": -1.35, "RPBE-D3": -1.33, "HSE06-D3": -1.65, "ωB97M-V": -1.6}, "agreement": "The 5 functionals agree on the sign. They span 0.32 eV, or 21% of r²SCAN+rVV10's value.", "lower_product_from_another_start": {"about": "So in r²SCAN+rVV10 the whole adsorbate is at best metastable. The barrier to this wasn't calculated and may be high, and other products may lie lower.", "binding": "It is split into C3H9OSi (bonded to the surface's Zr) and H (bonded to the surface's O). Within the adsorbate 1 O–H bond opened.", "energy_from_the_same_zero_eV": {"r²SCAN+rVV10": -2.09, "rev-vdW-DF2": -1.81, "RPBE-D3": -1.77, "HSE06-D3": -2.26, "ωB97M-V": -2.22}}, "log10_of_the_desorption_rate_per_s": {"about": "Only an estimate, which takes the binding energy for the barrier. Its prefactor of 1e16 per second is assumed, and could be off by two or three powers of ten. Each 0.1 eV of error in the energy is about another, and r²SCAN+rVV10 mostly binds too strongly, so the true rate is probably higher, and may lie outside the range. A reaction may come first.", "150 °C": {"r²SCAN+rVV10": -2, "range_over_the_functionals": [-4, 0]}, "300 °C": {"r²SCAN+rVV10": 2, "range_over_the_functionals": [1, 4]}}, "in_r²SCAN+rVV10": {"geometry": {"about": "A bond here is a distance within 0.4 Å of the sum of two covalent radii, or 0.3 Å with H.", "binding": "Its O is bonded to 1 Zr of the surface. It donates 1 hydrogen bond.", "bonds_to_the_surface": {"adsorbate O (which had bonds to 1 H and 1 Si) to surface Zr (which had bonds to 6 O)": {"ang": [2.29], "bond_index_ICOBI": [0.33]}}, "hydrogen_bonds_ang": [{"adsorbate O–H···O": 1.76}], "height_of_its_lowest_O_over_the_outermost_O_ang": 0.98, "its_most_changed_bonds_free_and_adsorbed_ang": {"O–H": [[0.958, 1.004]], "Si–O": [[1.657, 1.683]], "Si–C": [[1.867, 1.854], [1.858, 1.867], [1.867, 1.859]]}, "angles_free_and_adsorbed_deg": {"at its bonded O": [[117.7], [113.8]]}, "largest_move_in_the_slab_but_for_H_ang": {"O": 0.33}, "shortest_distance_to_its_periodic_images_ang": 7.85}, "parts_of_the_energy_eV": {"straining_the_slab": 0.34, "straining_the_adsorbate": 0.1, "joining_the_two_in_those_shapes": -1.98}, "rVV10's_term_within_the_whole_eV": -0.42, "bader_charges_e": {"net_on_the_adsorbate's_atoms": 0.01, "at_its_closest_bonds_before_and_after": {"adsorbate O (which had bonds to 1 H and 1 Si)": [-1.43, -1.49], "surface Zr (which had bonds to 6 O)": [2.65, 2.69]}}, "dipole_of_the_free_adsorbate_debye": 1.27, "shift_of_the_vacuum_level_on_adsorption_eV": -0.52, "other_relaxed_structures": [{"binding": "Its O is bonded to 1 Zr of the surface. It donates 1 hydrogen bond.", "closest_bonds": ["adsorbate O (which had bonds to 1 H and 1 Si) to surface Zr (which had bonds to 6 O), 2.30 Å"], "energy_from_the_same_zero_eV": -1.51}], "structure": {"about": "In Å, from the slab's nearest atom, with z along the outward normal.", "cell_ang": [[11.97, 0.0, 0.0], [-4.981, 11.115, 0.0], [0.0, 0.0, 30.0]], "adsorbate": ["Si -0.51 -2.97 2.35", "C 1.34 -3.09 2.07", "H 1.86 -3.31 3.00", "H 1.73 -2.14 1.69", "H 1.62 -3.89 1.37", "C -1.30 -4.63 2.56", "H -2.38 -4.56 2.41", "H -1.13 -5.02 3.56", "H -0.90 -5.36 1.85", "C -0.85 -1.82 3.77", "H -0.41 -2.19 4.70", "H -0.43 -0.83 3.57", "H -1.93 -1.70 3.92", "O -1.19 -2.28 0.98", "H -0.79 -1.39 0.73"], "nearest_atoms_of_the_slab": ["O 0.00 0.00 0.00", "Zr -2.02 -2.87 -1.07", "O -2.68 -0.72 -0.59", "O 3.04 -4.55 -0.58", "O -0.01 -2.31 -1.46", "O -0.55 -7.23 -0.01", "O -0.74 -4.63 -0.87", "O 3.06 -0.73 -0.44", "Zr 1.15 -4.12 -1.48", "O -3.22 -4.46 -0.44", "Zr -1.43 1.08 -0.94", "Zr 1.22 -0.66 -1.49", "Zr -2.07 -6.33 -0.91", "Zr 4.26 -2.63 -0.91", "O -0.43 0.43 -2.53", "O 2.41 -2.54 -2.16"]}}, "orbital_levels_from_the_vacuum_eV": {"about": "A thin slab's edges differ from a thick crystal's, and may be those of either face. An empty level within 1.2 eV of the vacuum is left out.", "r²SCAN+rVV10": {"clean_slab_over_the_whole_zone": {"highest_filled": -6.85, "lowest_empty": -2.74}, "free_adsorbate": {"highest_filled": -6.87}, "with_the_adsorbate_on_the_mesh": {"highest_filled": -6.36, "lowest_empty": -2.19, "shares_of_those_on_the_adsorbate": [0.0, 0.0]}}, "HSE06": {"clean_slab_over_the_whole_zone": {"highest_filled": -7.54, "lowest_empty": -2.34}, "free_adsorbate": {"highest_filled": -7.61}, "with_the_adsorbate_on_the_mesh": {"highest_filled": -7.05, "lowest_empty": -1.8, "shares_of_those_on_the_adsorbate": [0.0, 0.0]}}}, "runs_below": "They are those on the slab with its adsorbate, and any that ran out of memory. The references' had like inputs, and are left out with their warnings. The first steps were stopped after six on purpose, which the DFT code can call a failure.", "run_times": ["relaxations with a learned potential, and not DFT (123 atoms): 32 s on one shared H100.", "search for poses with the learned potential PET-MAD-S 1.6.0 and D3 (123 atoms): 1,004 s on 16 vCPUs (AMD EPYC).", "r²SCAN+rVV10 first steps from several poses in the DFT code, 5 runs (123 atoms): 273 to 868 s each on 8 vCPUs (AMD EPYC, Intel Xeon).", "r²SCAN+rVV10 relaxation, 11 runs (123 atoms): 63 to 1,177 s each on 8 vCPUs (AMD EPYC, AMD EPYC 9755, Intel Xeon).", "r²SCAN+rVV10 single point, 2 runs (123 atoms): 212 to 387 s each on 8 vCPUs (AMD EPYC, Intel Xeon).", "run in the DFT code that needed more memory, 4 runs: 339 to 952 s each on 8 vCPUs (AMD EPYC, AMD EPYC 9755).", "r²SCAN+rVV10 single point, 2 runs (123 atoms): 222 to 404 s each on 16 vCPUs (AMD EPYC 9755).", "rev-vdW-DF2 and RPBE single points, 2 runs (123 atoms): 73 to 162 s each on 8 vCPUs (AMD EPYC 9755, Intel Xeon).", "HSE06 single point, 2 runs (123 atoms): 792 to 1,028 s each on 8 vCPUs (AMD EPYC 9755, Intel Xeon).", "ωB97M-V single point, 2 runs (123 atoms): 2,248 to 3,577 s each on 16 vCPUs (AMD EPYC 9755, Intel Xeon)."]}